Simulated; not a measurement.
{"formula": "HgZnTe2", "space_group": "P-4m2", "property": "point defect", "of": {"defect": "Li on Zn's site"}, "method": {"name": "r²SCAN+rVV10 supercell at one k-point, searched from several starting structures in PBEsol, corrected for its size, and set against HSE06's band edges", "program": "VASP 6.6.1, with our DFT code for the band edges and the permittivity, and pydefect 0.10.1 for the correction", "known_error": "Twenty-four acceptors' levels were 0.26 eV from measured ones on average, and mostly too deep; formation energies were 0.5 eV off for Schottky and Frenkel pairs, nearly all in halides, and a like calculation of neutral oxygen vacancies was 0.8 eV off."}, "notes": ["Only the nearest neighbours are listed, so longer bonds may be left out.", "The remaining notes are on the crystal's structure and ground state.", "The ground state's two gaps alone don't show whether spin–orbit coupling has inverted the bands.", "Without spin–orbit coupling, a narrow gap in r²SCAN+rVV10 of a compound of Sb, Te, Hg or Tl can be too wide as well as too narrow.", "With spin–orbit coupling a gap in r²SCAN+rVV10 is usually too narrow, unless the bands are inverted, so it needn't be nearer the real one than the gap without."], "caution": "Some of these results are doubtful; see the notes after them.", "structure": {"cell": {"a": 4.439, "c": 6.341}, "sites": [["Hg", "1a", 0, 0, 0], ["Zn", "1c", 0.5, 0.5, 0.5], ["Te", "2g", 0, 0.5, 0.2717]], "relaxed_in": "r²SCAN+rVV10", "starting_structure": "a calculated one from the Materials Project"}, "values": {"host_band_gap_eV": 0.97, "stable_charges": [0, -1], "transition_levels": [{"charges": "0/-1", "above_valence_band_eV": 0.02, "below_conduction_band_eV": 0.95, "kind": "shallow acceptor"}], "formation_energy_with_fermi_level_at_valence_band_top_eV": {"0": 0.53, "-1": 0.55}, "formation_energy_with_fermi_level_in_mid_gap_eV": 0.07, "growth_for_these_energies": {"favours_the_defect": "most", "chemical_potentials_from_elements_at_0_K_eV": {"Li": -1.77, "Zn": -1.07}, "in_equilibrium_with": ["the phases into which the crystal would decompose, in its place", "elemental Te", "solid ZnTe from the Materials Project", "solid Li₂Te from the Materials Project"]}}, "ground_state": {"method": "r²SCAN+rVV10", "program": "our DFT code", "energy_above_hull_meV_per_atom": 11, "magnetic_order": "none"}, "notes_on_the_results": {"notes": ["Charges from +1 to −1 were calculated, in a supercell of 48 atoms whose images lie 11.8 Å apart. There, at one mean-value k-point, away from Γ, VASP relaxed eight defect structures with PBEsol, and then, with r²SCAN+rVV10, the best at each charge that the defect held. A relaxation stops, often at its first step in the second functional, once it is predicted to gain under 4 meV more in the first or 8 meV in the second, and that gain is counted. One that runs out of steps may have up to 50 meV left. The size correction (after Kumagai and Oba) uses a static permittivity of 14.2 to 17.1 by axis. Across a direct gap of only 0.54 eV that permittivity may be too large, and so the correction too small.", "Aligned by the mean electrostatic potential, HSE06's valence-band top lies 0.22 eV below r²SCAN+rVV10's, and its conduction-band bottom 0.24 eV above r²SCAN+rVV10's, whose gap is 0.51 eV with the supercell's settings. These values leave out spin–orbit coupling, which narrows the ground state's gap by 0.25 eV. Unless it is said below, a deep level stays put while those edges move, so its depth changes by that edge's shift.", "The level (0/−1) is shallow: no deeper state of its hole was found by a search that began in PBEsol, and a hydrogen-like model with a calculated band mass of 0.4 free-electron masses binds it by roughly 0.021 eV.", "At a charge of −1, it has 4 Te at 2.69 Å, where Zn had 4 Te at 2.65 Å.", "These energies put the crystal 11 meV per atom above its competing phases of other formulas, which is within the functional's error, so it is taken as level with them, which narrows the chemical potentials' range or fixes them.", "With the Fermi level at the valence-band top, the formation energy is 1.23 eV at a charge of +1. By these runs that charge is never stable, and in a larger cell the defect may not keep it.", "With the Fermi level less than 0.42 eV below the conduction-band bottom its energy is below zero, so it would form until it had pushed the Fermi level back.", "The remaining notes are on the crystal's structure and ground state.", "Another structure of this formula, one built by analogy in space group I-42d, lies 8 meV per atom below the crystal."]}, "run_times": {"this_property": ["Our DFT code, r²SCAN single point, 2 runs (4 atoms): 7 s (72 k-points) and 8 s (294 k-points) on 4 vCPUs (AMD EPYC).", "Our DFT code, r²SCAN single point with band energies, 2 runs (4 atoms, 245 k-points): 7 s (bands at 3 k-points) and 15 s (bands at 100 k-points) on 4 vCPUs (AMD EPYC).", "Our DFT code, HSE06 single point (4 atoms, 108 k-points): 26 s on 16 vCPUs (Intel Xeon).", "Our DFT code, r²SCAN single point with band energies (4 atoms, 245 k-points, bands at 4 k-points): 8 s on 4 vCPUs (Intel Xeon).", "Our DFT code, r²SCAN DFPT Γ-point phonons, permittivity and Born charges with their ground state (4 atoms, 294 k-points, further k-points of its own for the field's response): 88 s on 16 vCPUs (Intel Xeon).", "pydefect, finite-size charge corrections, 8 runs: 2 to 3 s each on 4 vCPUs, summing to 19 s.", "Its runs, timed or not, include those on the perfect crystal, and any on an element, but not those behind its hull of competing phases."]}}